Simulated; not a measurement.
{"formula": "HgAsP", "space_group": "R3m", "property": "Seebeck coefficient against doping and temperature", "of": {"carriers": "electrons"}, "method": {"name": "Boltzmann equation at a constant relaxation time, on HSE06's bands with spin–orbit coupling, as our own script fitted them to its levels and r²SCAN's", "program": "The DFT code and BoltzTraP2 26.3.1", "known_error": "In our tests on 16 doped crystals with gaps under 1 eV in r²SCAN, it missed 66 measured coefficients by 20 μV/K in the median, and nine in ten by under 70."}, "notes": ["BoltzTraP2 interpolated the bands from 679 k-points that symmetry leaves distinct, and misses further points near the edges by about 1 meV.", "Each mass is that of one parabolic band with as many electrons and the same conductivity or Seebeck coefficient. Those are of the electrons alone, and count the undoped crystal's own among them.", "The values without an axis are for grains of all orientations side by side.", "While one sign of carrier conducts, the coefficient depends on how the relaxation time changes with energy, and not on its length. The second set of values has scattering in proportion to the density of states, which in doped crystals missed measurements by more, nearly always falling short, and sometimes had the wrong sign.", "Doping only moves the Fermi level in the static crystal's bands, which is crude at 10²¹ per cm³. Phonon drag and polarons are left out, and whether the crystal can be so doped or so heated isn't calculated.", "The remaining notes are on the crystal's structure and ground state.", "Without spin–orbit coupling, a narrow gap in r²SCAN+rVV10 of a compound of Sb, Te, Hg or Tl can be too wide as well as too narrow."], "caution": "Some of these results are doubtful; see the notes after them.", "values": {"net_doping_per_cm3": [1e+18, 1e+19, 1e+20, 1e+21], "seebeck_coefficient_microvolt_per_K": {"300 K": [-382, -200, -100, -34], "600 K": [-523, -336, -181, -66], "900 K": [-311, -407, -239, -95]}, "seebeck_coefficient_with_scattering_by_density_of_states_microvolt_per_K": {"300 K": [-315, -130, -19, -13], "600 K": [-412, -221, -71, -27], "900 K": [-332, -289, -125, -40]}, "seebeck_coefficient_by_axis_microvolt_per_K": {"a": {"300 K": [-381, -198, -98, -34], "600 K": [-523, -333, -179, -66], "900 K": [-518, -414, -238, -95]}, "c": {"300 K": [-387, -206, -112, -31], "600 K": [-522, -349, -189, -64], "900 K": [87, -379, -243, -94]}}, "conductivity_over_relaxation_time_1e18_per_ohm_m_s": {"300 K": [0.19, 1.9, 16, 130], "600 K": [0.17, 1.7, 15, 120], "900 K": [0.36, 1.5, 14, 110]}, "conductivity_over_relaxation_time_by_axis_1e18_per_ohm_m_s": {"a": {"300 K": [0.24, 2.3, 19, 150], "600 K": [0.21, 2.0, 18, 140], "900 K": [0.35, 1.8, 17, 140]}, "c": {"300 K": [0.1, 0.98, 9.5, 76], "600 K": [0.096, 0.94, 9.2, 74], "900 K": [0.36, 0.93, 8.6, 70]}}, "undoped_seebeck_coefficient_microvolt_per_K": {"600 K": -214, "900 K": -163}, "undoped_seebeck_coefficient_with_scattering_by_density_of_states_microvolt_per_K": {"600 K": -474, "900 K": -271}, "undoped_seebeck_coefficient_by_axis_microvolt_per_K": {"a": {"600 K": -682, "900 K": -507}, "c": {"600 K": 381, "900 K": 265}}, "undoped_conductivity_over_relaxation_time_1e18_per_ohm_m_s": {"600 K": 0.017, "900 K": 0.3}, "undoped_conductivity_over_relaxation_time_by_axis_1e18_per_ohm_m_s": {"a": {"600 K": 0.015, "900 K": 0.25}, "c": {"600 K": 0.023, "900 K": 0.4}}, "undoped_carriers_of_each_sign_per_cm3": {"600 K": 6.8e+16, "900 K": 1.3e+18}, "fermi_level_above_the_conduction_band_bottom_eV": {"300 K": [-0.05, 0.02, 0.14, 0.38], "600 K": [-0.16, -0.04, 0.11, 0.37], "900 K": [-0.27, -0.14, 0.06, 0.36]}, "conductivity_mass_in_electron_masses": {"300 K": [0.15, 0.15, 0.17, 0.22], "600 K": [0.17, 0.17, 0.18, 0.23], "900 K": [0.19, 0.19, 0.2, 0.25]}, "seebeck_mass_in_electron_masses": {"300 K": [0.42, 0.44, 0.78, 1.1], "600 K": [0.65, 0.68, 0.88, 1.1], "900 K": [0.85, 0.87, 0.96, 1.1]}, "highest_power_factor_over_relaxation_time_1e10_W_per_m_K2_s": {"300 K": 22, "600 K": 66, "900 K": 110}, "doping_at_that_power_factor_per_cm3": {"300 K": 3e+20, "600 K": 4e+20, "900 K": 5e+20}, "seebeck_coefficient_at_that_power_factor_microvolt_per_K": {"300 K": -68, "600 K": -112, "900 K": -136}, "with_a_coefficient_of_at_least_100_microvolt_per_K": {"highest_power_factor_over_relaxation_time_1e10_W_per_m_K2_s": {"300 K": 16}, "doping_at_that_power_factor_per_cm3": {"300 K": 1e+20}, "seebeck_coefficient_at_that_power_factor_microvolt_per_K": {"300 K": -100}}, "gap_of_these_bands_eV": 0.7}, "structure": {"cell": {"a": 3.414, "c": 22.035}, "sites": [["Hg", "3a", 0, 0, 0], ["As", "3a", 0, 0, 0.4755], ["P", "3a", 0, 0, 0.2016]], "relaxed_in": "r²SCAN+rVV10", "starting_structure": "a calculated one from the Alexandria database"}, "ground_state": {"method": "r²SCAN+rVV10", "program": "dft", "energy_above_hull_meV_per_atom": 62, "magnetic_order": "none"}, "notes_on_the_results": {"notes": ["The bands are r²SCAN's, corrected by a fit to HSE06's own levels at 62 k-points. Near the edges the fit misses a point that is left out of it by about 2 meV, on average.", "The bands have a gap of 0.70 eV, against a gap of 0.52 eV in r²SCAN with spin–orbit coupling.", "Within 0.3 eV of their bottom, the conduction bands have minima at the zone-boundary point k = (0, 0.5, 1) (3 valleys), at a point near k = (0.33, 0, 1.18) (6 valleys, in one spin–orbit branch, 0.10 eV higher), at a point near k = (0.33, 0, 1.18) (6 valleys, in one spin–orbit branch, 0.13 eV higher) and at the zone-boundary point k = (0.5, 0, 0.5) (3 valleys, 0.18 eV higher). Here k is in the reciprocal axes of the conventional cell. Valleys with a barrier of under 15 meV between them count as one. Where the coupling parts the spins, a valley that is named for a point may lie beside it.", "The undoped crystal's own electrons and holes change the coefficient by 10 μV/K or more up to 10¹⁹ per cm³ at 900 K, and the second set's often at heavier doping and lower temperature too. Those values hang on the gap, and on giving electrons and holes the same relaxation time.", "The undoped values hang on the gap, and the coefficient above all on the assumption that electrons and holes have the same relaxation time. At 600 K they hold only for a perfect crystal, since a real one's defects can outnumber so few carriers. At 300 K the gap is too wide for the sums to give them.", "The highest power factor is sought among the dopings of 10¹⁷ to 10²¹ per cm³ that give the coefficient the carriers' own sign, and leave the Fermi level within 0.5 eV of the gap. At 300 K its coefficient is under 100 μV/K in size, so the carriers' own conduction of heat would leave a poor thermoelectric."]}, "run_times": {"this_property": ["r²SCAN single point, 2 runs (3 atoms): 4 s (121 k-points) and 6 s (578 k-points) on 4 vCPUs (AMD EPYC).", "r²SCAN single point with band energies, 2 runs (3 atoms, 432 k-points): 7 s (bands at 67 k-points) and 9 s (bands at 181 k-points) on 4 vCPUs (AMD EPYC).", "r²SCAN+SOC single point with band energies, 6 runs (3 atoms, 338 k-points): from 12 s (bands at 37 k-points) to 32 s (bands at 111 k-points) on 4 vCPUs (AMD EPYC), summing to 1.8 min.", "r²SCAN+SOC single point with band energies, 2 runs (3 atoms, 338 k-points): 21 s (bands at 221 k-points) and 21 s (bands at 256 k-points) on 16 vCPUs (AMD EPYC).", "Gaussian-process model of a hybrid's correction to the bands, 3 runs: 1 s each on 4 vCPUs (AMD EPYC), summing to 3 s.", "HSE06+SOC single point with band energies, 2 runs (3 atoms, 100 k-points, light settings): 48 s (bands at 28 k-points) and 49 s (bands at 20 k-points) on 16 vCPUs (AMD EPYC).", "BoltzTraP2, band interpolation and Boltzmann transport (3 atoms, 8 bands, 679 irreducible k-points): 61 s on 4 vCPUs (AMD EPYC).", "BoltzTraP2, band interpolation and search for valleys (3 atoms, 8 bands, 679 irreducible k-points): 46 s on 4 vCPUs (AMD EPYC).", "Together these used 53 vCPU-minutes."]}}